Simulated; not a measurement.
{"formula": "Tl2CaIrO6", "space_group": "P2_1/c", "property": "relaxed structure and formation energy", "method": {"name": "r²SCAN", "program": "Our DFT code, and our DFT code for spin–orbit coupling, in r²SCAN's locally collinear form", "known_error": "On oxides and halides in our tests, it missed measured formation enthalpies by 0.07 eV per atom and volumes by 1% on average. Its competing phases and elements may have used any of our builds. Put on one zero, their energies agreed within 0.13 meV per atom in nine of ten, but about one magnetic run in fifty ended in another state."}, "notes": ["A learned potential took the relaxation's first steps, and DFT finished it. No distortion of lower symmetry was looked for, except any that an order of spins or orbitals brings, so the crystal may be unstable against one.", "The values with spin–orbit coupling rest on a further run, with no atom moved and the spins started along c. All the others leave it out. In our tests on six compounds, our DFT code and VASP differed by 0.01 eV per atom on average in the coupling's effect on the formation energy.", "The hull is built from a list of measured and predicted phases of these elements, in the same method. Most of those were relaxed by a learned potential and then loosely by DFT, which in a few left the potential's cell as it was.", "In our tests the cohesive energies of 22 transition metals missed by 0.4 eV per atom on average, and a compound carries its elements' errors in proportion.", "Without spin–orbit coupling, which lowers free atoms of Tl, Pb, Bi and Po, the cohesive energy is too high.", "The states at the Fermi level are averaged over about 0.1 eV.", "A label such as O1 counts that element's sites, in the structure's order.", "The formation energy is relative to hcp Tl, fcc Ca, fcc Ir and O₂ molecules.", "Our list of phases has no other structure of this formula, so none was compared.", "Without a U, r²SCAN can turn an insulating oxide or halide with moments into a metal.", "The magnetic orders were compared without spin–orbit coupling, which is strong on Ir, and can change which is lowest.", "r²SCAN can give a metal moments that are too large, or that the real one lacks, and can choose the wrong order."], "structure": {"cell": {"a": 5.641, "b": 5.746, "c": 9.822, "beta": 124.25}, "sites": [["Tl", "4e", 0.2202, 0.0457, 0.7395], ["Ca", "2a", 0, 0, 0], ["Ir", "2d", 0.5, 0, 0.5], ["O", "4e", 0.1642, 0.1861, 0.4416], ["O", "4e", 0.2467, 0.7304, 0.4215], ["O", "4e", 0.4024, 0.0667, 0.2781]], "relaxed_in": "r²SCAN", "before_relaxation": {"source": "a calculated one from the Alexandria database", "space_group": "P2_1/c", "cell": {"a": 5.746, "b": 5.822, "c": 10.015, "beta": 124.67}, "sites": [["Tl", "4e", 0.2244, 0.0412, 0.7392], ["Ca", "2a", 0, 0, 0], ["Ir", "2d", 0.5, 0, 0.5], ["O", "4e", 0.1719, 0.1844, 0.4475], ["O", "4e", 0.2501, 0.7293, 0.4251], ["O", "4e", 0.3941, 0.0628, 0.278]]}}, "values": {"formation_energy_eV_per_atom": -1.331, "energy_above_hull_meV_per_atom": 32, "cohesive_energy_eV_per_atom": 4.37, "band_gap_eV": 0.0, "states_at_fermi_level_per_eV_per_atom": 0.2, "unenhanced_sommerfeld_coefficient_mJ_per_K2_per_mol_of_atoms": 0.46, "density_g_per_cm3": 9.3, "volume_Å3_per_atom": 13.16, "magnetic_order": "ferromagnetic", "kind_of_order_is_decided_in_this_method": true, "net_moment_μB_per_formula_unit": 1.14, "formation_energy_with_spin_orbit_eV_per_atom": -1.318, "band_gap_with_spin_orbit_eV": 0.0, "states_at_fermi_level_with_spin_orbit_per_eV_per_atom": 0.19, "dimensions_of_bonding": 3, "is_polar": false, "nearest_neighbours_Å": {"Ir–O": 1.95, "Ca–O": 2.24, "Tl–O": 2.3}, "neighbours": {"Tl": "7 O at 2.30 to 2.88 Å [1 more O at 3.16 Å]", "Ca": "6 O (2 at 2.24, 2 at 2.34 and 2 at 2.40 Å) [CaO₆ octahedron, angles 84 to 96°]", "Ir": "6 O (2 at 1.95 and 4 at 1.96 Å) [IrO₆ octahedron, angles 87 to 93°]", "O1": "1 Ir at 1.96 Å, 1 Ca at 2.24 Å and 3 Tl (1 at 2.30, 1 at 2.67 and 1 at 2.88 Å)", "O2": "1 Ir at 1.95 Å, 2 Tl at 2.33 and 2.53 Å and 1 Ca at 2.34 Å", "O3": "1 Ir at 1.96 Å, 2 Tl at 2.32 and 2.39 Å and 1 Ca at 2.40 Å"}, "shortest_distances_of_other_pairs_Å": {"Tl–Ca": 3.26, "Tl–Ir": 3.36, "Tl–Tl": 3.88}, "lowest_mixture_of_other_formulas": [{"formula": "Ca5Ir3O12", "space_group": "P-62m", "share_of_atoms": 0.4, "formation_energy_eV_per_atom": -2.159, "structure_is_from": "OQMD"}, {"formula": "Tl2O3", "space_group": "Ia-3", "share_of_atoms": 0.383, "formation_energy_eV_per_atom": -0.783, "structure_is_from": "the Materials Project"}, {"formula": "Tl8Ir8O25", "space_group": "R3m", "share_of_atoms": 0.205, "formation_energy_eV_per_atom": -0.93, "structure_is_by_analogy": true}, {"formula": "Tl4O3", "space_group": "P2_1/m", "share_of_atoms": 0.012, "formation_energy_eV_per_atom": -0.727, "structure_is_from": "the Materials Project"}], "energy_above_that_mixture_meV_per_atom": 32}, "notes_on_the_results": {"notes": ["Through its 7 O, Tl shares a face with 1 Ca, edges with 3 Tl, 1 Ca and 3 Ir, and corners with 4 Tl, 2 Ca and 1 Ir. Through its 6 O, Ca shares faces with 2 Tl, edges with 2 Tl, and corners with 4 Tl and 6 Ir. Through its 6 O, Ir shares edges with 6 Tl, and corners with 2 Tl and 6 Ca.", "It has no gap, as the valence and conduction bands overlap, by at least 0.39 eV.", "With spin–orbit coupling it has no gap, as the valence and conduction bands, of both spins together, overlap by at least 0.31 eV. Without it there is none, as they overlap by at least 0.39 eV. The two overlaps come from different k-points, so a change in them needn't all be the coupling's.", "The spins' common axis was held where it started, and another may be lower in energy.", "With spin–orbit coupling, Ir's spin density can point many ways within each atom, and r²SCAN has no unique form for that. The run with it takes the locally collinear form, which follows the spin's direction at each point. The gap and Ir's spin can depend strongly on that choice, and on the code. The projected form, which is our DFT code's default and takes only the spin along one axis, tends to give narrower gaps, and the multicollinear form wider ones. None is known to be the most accurate. We haven't tested this form's energies or densities of states against another code."]}, "run_times": {"relaxation_and_ground_state": ["The learned potential PET-MAD, first guess at the structure, which DFT may not use (20 atoms): 17 s on 4 vCPUs (AMD EPYC).", "Our DFT code, r²SCAN single point, 2 runs (20 atoms): 23 s (72 k-points, light settings) and 39 s (36 k-points, spin-polarised) on 4 vCPUs (Intel Xeon).", "Our DFT code, r²SCAN single point, 18 runs (spin-polarised): from 10 s (20 atoms, 72 k-points, light settings) to 2.8 min (80 atoms, 120 k-points) on 16 vCPUs, summing to 13 min.", "Our DFT code, r²SCAN relaxation, 4 runs (spin-polarised): from 23 s (20 atoms, 150 k-points, 8 steps) to 1.8 min (80 atoms, 40 k-points, 7 steps) on 16 vCPUs, summing to 5.3 min.", "Our DFT code, r²SCAN single point with band energies, 3 runs (20 atoms, 480 k-points, spin-polarised): from 30 s (bands at 226 k-points) to 50 s (bands at 30 k-points) on 16 vCPUs, summing to 2.1 min.", "Our DFT code, r²SCAN single point with band energies (20 atoms, 80 k-points, bands at 21 k-points, with the density of states on a finer mesh, spin-polarised): 1.9 min on 16 vCPUs (Intel Xeon).", "Our DFT code, r²SCAN+SOC single point with band energies (20 atoms, 80 k-points, bands at 21 k-points, with a search for the band edges over many further k-points, with the density of states on a finer mesh): 12 min on 16 vCPUs (Intel Xeon).", "Together these used 9.1 vCPU-hours."]}}